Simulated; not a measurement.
{"fragment": "SiBr", "formula": "SiBr", "face": "tetragonal MoSi₂(110)", "about": "Part of a network of reactions for the thermal atomic layer deposition of MoSi2 on itself. The slab was cut from the crystal at rev-vdW-DF2's lattice (a = 3.215, c = 7.867 Å), and is 6.8 Å thick, with its lowest 50% of atoms held and Mo and Si outermost. In rev-vdW-DF2 its surface energy is 8% above that of the lowest face that was tried, (112), at chemical potentials midway between those of the film's equilibria with its two neighbouring solids. In rev-vdW-DF2's tests of this slab with Cl, CO and an adatom, a finer k-mesh than the energies' moved an energy of adsorption by up to 0.005 eV (0.2%), a wider cell (where the site was the same) by 0.007 eV (0.3%), and more held layers by 0.04 eV (2.1%), where the percentages are of those energies' mean size. The film is taken to be this form of the crystal, though it may grow in another, or be amorphous.", "method": "Plane-wave PAW DFT. rev-vdW-DF2 made the structures and vibrations, from starts that learned potentials proposed, and r²SCAN+rVV10, optB88-vdW and RPBE are single points on those structures. optB88-vdW is close kin to rev-vdW-DF2, so their agreement shows little, and RPBE has no dispersion, so it binds large fragments too weakly. A star marks what is adsorbed. Each fragment is alone in its cell on a clean face, where a film that grows is crowded and rough. Energies are electronic, with no zero-point energy unless they say so. The slab is Mo28Si56, with its lowest 42 atoms held, in a cell of 1.25 nm² by 25 Å, with a dipole correction. Its k-mesh is 2×2 shifted for structures and 3×3 for energies, which are extrapolated from a Gaussian smearing of 0.2 eV. Each energy had a search for lower electronic states. rev-vdW-DF2's also tested for a magnet, and the other methods have spin only where it found one. Free molecules and solids were relaxed in rev-vdW-DF2 too, in cells and meshes of their own, and each method has one cutoff for them and the slab. Atoms count as bonded within 1.22 times the sum of their covalent radii plus 0.1 Å, and hollows of different stacking aren't told apart. Wavenumbers are with the slab held still, so by the reduced mass the stretch of a bond to one of its atoms is too low, by up to about half where that atom is much the lighter.", "search": "The learned potential PET-MAD relaxed 40 starts, which were made by docking it at random sites. It then tried 16 changes to the lowest. Another learned potential relaxed 48 more starts. DFT relaxed 5 of the proposed structures.", "known_errors": ["Against 9 binding energies of H, O and small molecules on Ru, Rh and Ir, derived from measurements, the mean absolute error was 0.33 eV (29% of the mean size) in rev-vdW-DF2, 0.49 (43%) in r²SCAN+rVV10, 0.33 (29%) in optB88-vdW and 0.29 (25%) in RPBE. In rev-vdW-DF2, all of them were too strong. RPBE's error is mostly that of NH₃ and two alkanes, which it binds too weakly or not at all. In rev-vdW-DF2, 7 differences between them of over 0.2 eV (0.61 on average) were 25% off, and 100% had the right sign. So rev-vdW-DF2 missed our pass mark (0.2 eV and 25%, with differences under 50% off and 85% right in sign). Trends between faces are barely tested. No measured case had a halogen, a precursor or a large ligand, or was on Mo or a compound.", "A random 75 early fragments were searched again, about three times as hard and from another seed. In rev-vdW-DF2 that found a state over 0.1 eV lower (3% of a mean formation energy) in 6 of them, by at most 0.8 eV. The larger ones among them had had about 50 to 65 starts on PET-MAD, where later ones have 112."], "first_starts_that_became_something_else_on_PET-MAD": {"Br* + Si*": 30}, "formation_energy_eV": {"reaction": "SiH4(g) + HBr(g) → SiBr* + 2.5 H2(g)", "rev-vdW-DF2": -1.73, "r²SCAN+rVV10": -1.65, "optB88-vdW": -1.67, "RPBE": -1.03, "range": "0.70 eV, 46% of their mean size (0.08 eV without RPBE)", "signs": "agree"}, "in_rev-vdW-DF2": {"bonded": "Si to 2 Mo and 2 Si; Br to 1 Mo", "bonds_to_the_slab_Å": {"Si1–Si(s)": [2.32, 2.32], "Si1–Mo(s)": [2.97, 3.03], "Br2–Mo(s)": [2.67]}, "own_bonds_Å": {"Si1–Br2": 2.57}, "bader_charge_e": -0.26, "bader_charges_e": {"Si1": 0.23, "Br2": -0.49}, "work_function_eV": {"clean": 4.45, "with_it": 4.72}, "d_band_centre_of_the_bonded_atoms_when_clean_eV": -0.11, "largest_move_of_a_slab_atom_Å": 0.16, "wavenumbers_cm-1": "40 57 132 173 248 306", "poses_and_their_eV_above_it_on_the_structures_mesh": [["Si to 2 Mo and 2 Si; Br to 1 Mo", 0.0], ["Si to 2 Mo and 2 Si", 0.1], ["Si to 2 Mo and 2 Si", 0.29]], "structure_Å": "Si1 0.00 0.00 1.88; Br2 -0.47 -2.40 2.65; Si(s) 1.39 -0.25 0.04; Si(s) -1.39 0.28 0.05; Mo(s) -0.44 -2.25 -0.01; Mo(s) 0.43 2.26 -0.08"}, "doubts": ["Some of these results are doubtful; see the notes after them."], "notes_on_the_results": {"doubts": ["In DFT 1 of its 5 starts didn't stay whole, and the lowest of those became Br* + Si*, so this minimum may be a high and short-lived one, whose energy is no guide to how strongly the face binds it."]}, "run_times": ["a search for a fragment's poses with the learned potential PET-MAD (86 atoms): 208 s on 16 vCPUs (Intel Xeon).", "relaxations with a learned potential, and not DFT (86 atoms): 5 s on one shared H100.", "rev-vdW-DF2 relaxation of a slab, 6 runs (84 to 86 atoms): 23 to 193 s each on 16 vCPUs (AMD EPYC, Intel Xeon).", "rev-vdW-DF2 single point on a slab, with a search for lower electronic states, 3 runs (84 to 86 atoms): 23 to 313 s each on 16 vCPUs (AMD EPYC, Intel Xeon).", "r²SCAN+rVV10 single point on a slab, with a search for lower electronic states, 2 runs (84 to 86 atoms): 89 to 298 s each on 16 vCPUs (AMD EPYC, Intel Xeon).", "optB88-vdW single point on a slab, with a search for lower electronic states, 2 runs (84 to 86 atoms): 34 to 125 s each on 16 vCPUs (AMD EPYC, Intel Xeon).", "RPBE single point on a slab, with a search for lower electronic states, 2 runs (84 to 86 atoms): 32 to 37 s each on 16 vCPUs (AMD EPYC).", "rev-vdW-DF2 force constants of an adsorbate by finite differences in the DFT code (86 atoms): 187 s on 16 vCPUs (Intel Xeon)."]}